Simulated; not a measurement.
{"formula": "ZnMo2O4", "space_group": "Fd-3m", "property": "surface energy and band edges", "of": {"face": "(1 1 0)", "termination": "half a plane of MoO2, with ZnMoO2 at 1.50 Å, MoO2 at 3.05 Å and ZnMoO2 at 4.59 Å beneath it as cut"}, "method": {"name": "r²SCAN+U (U = 2.7 eV on Mo) on a slab, with HSE06 for the band edges that are marked so", "program": "dft", "known_error": "Magnets with a gap are untested, and on ten faces of other crystals ionisation energies were on average 0.8 eV too low in r²SCAN and 0.4 eV off in HSE06, and up to 1.7 and 1.1 too low. No slab in those tests had a U."}, "notes": ["The slab was started in the crystal's magnetic order, and no other was tried at the face.", "The band edges are the crystal's own, and leave out the face's states in the gap.", "The moments are sizes, for each element's outermost atoms, however deep those lie. Each is within a sphere whose radius is about 0.4 of its atom's shortest bond, so a change in that bond at the face changes the value by that alone.", "The cut leaves half of one plane on each side, and a face that ends in a whole plane can have very different values.", "The cut breaks 11.0 Mo–O (2.14 to 2.15 Å) and 7.3 Zn–O (1.99 Å) bonds per nm², for the two new faces together.", "With a U, the d or f electrons at a face may have several states, and no other was sought.", "The slab is bare and stoichiometric. A learned potential (PET-OMat) chose its cut and starting positions, from which r²SCAN+U relaxed it, with its middle held. A reconstruction may have been missed.", "The remaining notes are on the crystal's structure and ground state.", "The gap in r²SCAN+U may be too narrow, but a U on Mo or W can also open a gap in a crystal that is really a metal.", "r²SCAN+U can choose the wrong magnetic order, or give one to a crystal that really has none."], "caution": "Some of these results are doubtful; see the notes after them.", "values": {"surface_energy_J_per_m2": 1.94, "ionisation_energy_eV": 4.73, "electron_affinity_eV": 2.29, "ionisation_energy_hse06_eV": 4.53, "electron_affinity_hse06_eV": 2.08, "gap_at_face_eV": 0.78, "filled_surface_states_above_valence_top_eV": 0.49, "empty_surface_states_below_conduction_bottom_eV": 1.16, "tensile_surface_stress_averaged_over_directions_N_per_m": -0.3, "outer_atoms_move_out_from_slab_middle_A": {"O": {"least": -0.14, "greatest": 0.0}, "Mo": 0.26}, "moment_within_spheres_of_topmost_atoms_μB": {"Mo": 1.93}, "their_moment_within_spheres_in_the_crystal_μB": {"Mo": 1.74}}, "structure": {"origin_choice": 2, "cell": {"a": 8.763}, "sites": [["Zn", "8a", 0.125, 0.125, 0.125], ["Mo", "16d", 0.5, 0.5, 0.5], ["O", "32e", 0.2558, 0.2558, 0.2558]], "relaxed_in": "r²SCAN+U (U = 2.7 eV on Mo)", "starting_structure": "a calculated one from the Materials Project", "slab": {"atoms": 84, "thickness_A": 18.5, "surface_cell": {"a": 6.17, "b": 8.84, "gamma": 90.0}}}, "ground_state": {"method": "r²SCAN+U", "program": "dft", "energy_above_hull_meV_per_atom": 0, "magnetic_order": "antiferromagnetic"}, "notes_on_the_results": {"notes": ["Those differ slightly, which adds to the error of any difference between the runs, and can by itself fail a check.", "Another cut of this face gives 1.82 J/m², as the mean of its two sides.", "Another cut of this face, which the learned potential puts about as low or lower, wasn't calculated to the end or failed a check.", "The remaining notes are on the crystal's structure and ground state.", "The crystal's relaxation began in space group R-3m with 14 atoms in the primitive cell, and ended within 0.03 Å of the higher symmetry of space group Fd-3m.", "In its magnetic order, a distortion strains the crystal by up to 0.9% and shifts atoms by up to 0.04 Å, which is averaged out in the structure that is given.", "A U works against bonds between atoms of Mo or W, and favours moments in their place. In this crystal, atoms of Mo or W have moments, and their polyhedra share edges or faces. Not all such neighbours really bond. But if these do, their moments, their couplings and the gap may be false, and a form with shorter bonds may be more stable. An oxide may also seem much more stable than it is: of 36 with such moments, the U lowered the energy above the hull in 28, and by over 100 meV per atom in 11."]}, "run_times": {"this_property": ["The learned potential PET-OMat, first guess at the structure, which DFT may not use (28 atoms): 8 s on 4 vCPUs (Intel Xeon).", "The learned potential PET-OMat, screening and relaxations of candidate slabs, 4 runs: from 76 s (at most 96 atoms, 1 face) to 4.4 min (at most 96 atoms, 5 faces) on 16 vCPUs (Intel Xeon), summing to 12 min.", "r²SCAN+U single point, 29 runs (spin-polarised): from 18 s (28 atoms, 48 k-points) to 9.5 min (84 atoms, 63 k-points, cell with vacuum) on 16 vCPUs (AMD EPYC), summing to 79 min.", "r²SCAN+U single point, 3 runs (54 k-points, spin-polarised, cell with vacuum): from 7.5 min (84 atoms) to 19 min (112 atoms) on 32 vCPUs, summing to 43 min.", "r²SCAN+U relaxation in a fixed cell, 12 runs (spin-polarised, cell with vacuum): from 1.7 min (56 atoms, 6 k-points, 12 steps) to 15 min (84 atoms, 6 k-points, 16 steps) on 16 vCPUs (AMD EPYC), summing to 63 min.", "r²SCAN+U relaxation in a fixed cell (112 atoms, 24 k-points, spin-polarised, cell with vacuum, 7 steps): 12 min on 32 vCPUs (AMD EPYC).", "HSE06 single point with band energies (28 atoms, 24 k-points, bands at 3 k-points, spin-polarised): 2.3 min on 16 vCPUs (AMD EPYC).", "PBEsol+U single point (28 atoms, 8 k-points, spin-polarised): 12 s on 4 vCPUs (AMD EPYC).", "HSE06 single point, 5 runs (spin-polarised): from 5.5 min (28 atoms, 24 k-points) to 65 min (56 atoms, 6 k-points, cell with vacuum) on 16 vCPUs (AMD EPYC), summing to 4.3 h.", "HSE06 single point (84 atoms, 6 k-points, spin-polarised, cell with vacuum): 1.8 h on 32 vCPUs (AMD EPYC).", "r²SCAN+U single point with band energies (28 atoms, 24 k-points, bands at 1 k-point, spin-polarised): 24 s on 4 vCPUs (AMD EPYC).", "r²SCAN+U single point with band energies, 5 runs (spin-polarised, cell with vacuum): from 5.0 min (84 atoms, 20 k-points, bands at 20 k-points) to 10 min (112 atoms, 15 k-points, bands at 17 k-points) on 16 vCPUs (AMD EPYC), summing to 34 min.", "HSE06 single point (84 atoms, 8 k-points, spin-polarised, cell with vacuum): 27 min on 16 vCPUs (AMD EPYC).", "Together these used 214 vCPU-hours.", "These runs were for 6 cuts of its faces together."]}}